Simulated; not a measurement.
{"formula": "ErAgS2", "space_group": "I4_1md", "property": "phonon spectrum", "method": {"name": "harmonic phonons by finite displacements in r²SCAN", "program": "Our DFT code for the forces and phonopy 4.13 for the interpolation, with our own scripts for the force constants and sums", "known_error": "In our tests of r²SCAN, 11 of 136 crystals with a measured structure had an imaginary mode, and in 7 crystals whose lowest mode was at 20i to 73i cm⁻¹, VASP's lay within 9 cm⁻¹ of it."}, "notes": ["The force constants are from frozen waves at 4 distinct wavevectors, on a superlattice that is at least 10 Å across.", "The LO–TO splitting is from Born charges and ε∞ found by perturbation theory in our DFT code with r²SCAN.", "The optical frequencies at Γ are without the shift of the longitudinal modes.", "The zone's boundary is listed only where a wave doubles the cell.", "The dispersion's lines are in the reciprocal axes of the conventional cell, and run from Γ up to the wave that doubles the primitive cell. A point with * is interpolated, which is least sure for the lowest branches, and can make a real mode imaginary. At ζ = 0 the longitudinal modes have their shift for that direction.", "A negative frequency is an imaginary one.", "Wavevectors q are in the reciprocal axes of the conventional cell.", "Our tests of these vibrations against measurement had no crystal with a partly filled 4f shell in the core.", "The remaining notes are on the crystal's structure and ground state.", "A real form can lie above another if it is made at high pressure or temperature. DFT can also misrank two forms, as r²SCAN puts rutile above anatase, and hcp Co above bcc.", "Er is calculated as trivalent, with its 4f electrons held in the core, so their moment and levels are left out. Its PAW file is pslibrary's, regenerated with an added f projector that was set by agreement with VASP.", "r²SCAN puts Cu's and Ag's filled d levels too high, so such a compound's gap is typically 0.6 to 1.1 eV too narrow, and can close."], "caution": "Some of these results are doubtful; see the notes after them.", "values": {"has_imaginary_modes": true, "most_imaginary_frequency_cm-1": -70, "most_imaginary_at": "q = (1/2, 1/2, 0)", "highest_frequency_cm-1": 344, "optical_frequencies_at_gamma_cm-1": [10, 10, 36, 36, 45, 47, 65, 65, 108, 142, 142, 178, 178, 185, 237, 243, 255, 266, 266, 295, 295], "highest_longitudinal_frequency_at_gamma_cm-1": 325, "frequencies_at_zone_boundary_cm-1": {"q = (1/2, 1/2, 0)": [-70, -70, 36, 36, 47, 47, 76, 76, 77, 77, 123, 123, 135, 135, 209, 209, 225, 225, 244, 244, 277, 277, 344, 344], "q = (0, 0, 1)": [7, 7, 31, 31, 36, 36, 39, 39, 65, 65, 86, 86, 145, 145, 181, 181, 225, 225, 257, 257, 268, 268, 298, 298], "q = (1/2, 0, 1/2)": [16, 34, 37, 38, 44, 50, 62, 69, 79, 94, 119, 127, 159, 168, 168, 200, 220, 226, 238, 248, 255, 292, 322, 329]}, "dispersion_cm-1": {"(ζ, 0, 0)": {"ζ = 0": [0, 0, 0, 10, 11, 36, 36, 45, 47, 65, 65, 108, 142, 159, 178, 185, 212, 237, 243, 255, 266, 295, 295, 325], "ζ = 1/4*": [14, 26, 27, 35, 40, 42, 52, 60, 67, 75, 100, 113, 155, 163, 188, 189, 196, 237, 242, 251, 262, 294, 309, 328], "ζ = 1/2*": [16, 33, 37, 39, 44, 48, 66, 69, 78, 92, 121, 125, 164, 168, 169, 200, 209, 229, 240, 248, 255, 293, 322, 329], "ζ = 3/4*": [13, 35, 36, 36, 39, 41, 57, 67, 67, 79, 98, 109, 153, 157, 171, 191, 221, 229, 235, 255, 257, 296, 303, 316], "ζ = 1": [7, 7, 31, 31, 36, 36, 39, 39, 65, 65, 86, 86, 145, 145, 181, 181, 225, 225, 257, 257, 268, 268, 298, 298]}, "(ζ, ζ, 0)": {"ζ = 0": [0, 0, 0, 10, 11, 36, 36, 45, 47, 65, 65, 108, 142, 159, 178, 185, 212, 237, 243, 255, 266, 295, 295, 325], "ζ = 1/8*": [17, 20, 21, 32, 41, 43, 46, 50, 53, 76, 80, 110, 143, 154, 185, 188, 211, 239, 241, 248, 269, 294, 304, 327], "ζ = 1/4*": [24, 28, 31, 39, 53, 53, 56, 70, 90, 99, 107, 115, 125, 129, 196, 204, 211, 232, 239, 247, 269, 290, 322, 332], "ζ = 3/8*": [-32, -29, 34, 41, 47, 53, 67, 76, 86, 86, 114, 117, 128, 129, 203, 212, 216, 229, 239, 248, 271, 284, 338, 340], "ζ = 1/2": [-70, -70, 36, 36, 47, 47, 76, 76, 77, 77, 123, 123, 135, 135, 209, 209, 225, 225, 244, 244, 277, 277, 344, 344]}, "(0, 0, ζ)": {"ζ = 0": [0, 0, 0, 10, 10, 36, 36, 45, 52, 65, 65, 108, 142, 142, 178, 178, 235, 243, 255, 266, 266, 283, 295, 295], "ζ = 1/4*": [8, 8, 12, 12, 27, 36, 36, 44, 51, 65, 65, 106, 143, 143, 178, 178, 234, 238, 259, 265, 265, 281, 296, 296], "ζ = 1/2*": [8, 8, 22, 22, 35, 35, 42, 42, 56, 65, 65, 100, 144, 144, 179, 179, 230, 232, 262, 262, 263, 277, 297, 297], "ζ = 3/4*": [7, 7, 29, 29, 35, 35, 40, 40, 65, 65, 74, 93, 145, 145, 181, 181, 226, 227, 259, 259, 266, 272, 298, 298], "ζ = 1": [7, 7, 31, 31, 36, 36, 39, 39, 65, 65, 86, 86, 145, 145, 181, 181, 225, 225, 257, 257, 268, 268, 298, 298]}}, "density_of_states": {"bin_width_cm-1": 20, "percent_of_modes": [3, 12, 11, 9, 6, 6, 6, 4, 2, 5, 4, 9, 6, 4, 4, 2, 5, 1], "percent_imaginary": 1.1}, "mean_frequency_cm-1": null, "zero_point_energy_meV_per_atom": null, "vibrational_entropy_J_per_K_mol_atoms": null, "isochoric_heat_capacity_J_per_K_mol_atoms": null}, "structure": {"cell": {"a": 5.374, "c": 11.9}, "sites": [["Ag", "4a", 0, 0, 0], ["Er", "4a", 0, 0, 0.462], ["S", "4a", 0, 0, 0.2318], ["S", "4a", 0, 0, 0.6878]], "relaxed_in": "r²SCAN", "starting_structure": "a calculated one from the Materials Project"}, "ground_state": {"method": "r²SCAN", "program": "our DFT code", "energy_above_hull_meV_per_atom": 18, "magnetic_order_without_4f_moments": "none"}, "notes_on_the_results": {"notes": ["There are imaginary modes at 1 of the 4 wavevectors that were calculated. The lowest calculated mode is 70i cm⁻¹ at q = (1/2, 1/2, 0). It has 94% of its kinetic energy on S, and moves the atoms mostly perpendicular to c. S moves furthest. So the crystal would distort at 0 K, unless zero-point motion prevents it. Heat can make such a structure stable, which harmonic phonons can't show.", "The sums over the modes don't count as values, since they need every mode to be real. With every imaginary mode, which is 1.1% of all, taken as a real one of the same size, the sums over the zone give a mean frequency of 148 cm⁻¹, a zero-point energy of 27.4 meV per atom, and at 298 K an entropy of 41.6 and a heat capacity of 23.5 J/(K·mol of atoms).", "The remaining notes are on the crystal's structure and ground state.", "The crystal lies 18 meV per atom above another structure of this formula, one built by analogy in space group Pnma."]}, "run_times": {"this_property": ["Our DFT code, r²SCAN single point, 11 runs (8 atoms, 128 k-points): 13 to 38 s each on 4 vCPUs (AMD EPYC), summing to 5.2 min.", "Our DFT code, r²SCAN single point, 27 runs (16 atoms, 64 k-points): 12 to 23 s each on 16 vCPUs (AMD EPYC), summing to 7.8 min.", "Our DFT code, r²SCAN DFPT permittivity and Born charges with their ground state (8 atoms, 75 k-points, 144-point k-mesh for the field's response in a reduced basis, 672-point k-mesh for the sum of the electric susceptibility): 3.9 min on 4 vCPUs (AMD EPYC).", "phonopy, phonon spectrum and thermal properties from given force constants (8 atoms): 2 s on 4 vCPUs (AMD EPYC).", "phonopy, phonon density of states from given force constants (8 atoms): 2 s on 4 vCPUs (AMD EPYC).", "phonopy, phonon dispersion from given force constants (8 atoms): 2 s on 4 vCPUs (AMD EPYC).", "Together these used 2.7 vCPU-hours."]}}